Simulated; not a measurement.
{"formula": "FeN2F2", "space_group": "C2/m", "property": "magnetic ground state among collinear orders", "method": {"name": "r²SCAN+rVV10", "program": "dft", "known_error": "On insulators without a U in our tests, it told rightly whether a magnet has a net moment or is an antiferromagnet in 124 of 135, missed measured ordered moments by 0.4 μB on average, and gave an order to 9 of 22 that really have none. Its competing phases and elements may have used any of our builds. Put on one zero, their energies agreed within 0.13 meV per atom in nine of ten, but about one magnetic run in fifty ended in another state."}, "notes": ["The moments are spins alone, and a site's is that within a sphere whose radius is about 0.4 of its atom's shortest bond.", "Without a U, the gap in r²SCAN+rVV10 of a compound with moments on an open d shell can be several times too narrow."], "caution": "Some of these results are doubtful; see the notes after them.", "structure": {"cell": {"a": 5.752, "b": 3.249, "c": 7.926, "beta": 107.34}, "sites": [["Fe", "2a", 0, 0, 0], ["N", "4i", 0.4974, 0, 0.4314], ["F", "4i", 0.2894, 0, 0.8847]], "relaxed_in": "r²SCAN+rVV10", "starting_structure": "a calculated one from the Alexandria database"}, "values": {"magnetic_order": "antiferromagnetic", "kind_of_order_is_decided_in_this_method": true, "net_moment_μB_per_formula_unit": 0.0, "site_moments_μB": {"Fe": [3.44, -3.44]}, "list_of_orders": [{"order": "spins opposed in none of the Fe–Fe pairs at 3.25 Å, all at 3.30 Å, none at 5.75 Å and all at 7.76 Å", "energy_meV_per_magnetic_atom": -257}, {"order": "spins opposed in none of the Fe–Fe pairs at 3.25 Å, all at 3.30 Å, none at 5.75 Å and none at 7.76 Å", "energy_meV_per_magnetic_atom": -257}, {"order": "the ground state's order (spins opposed in all of the Fe–Fe pairs at 3.25 Å, half at 3.30 Å, all at 5.75 Å and half at 7.76 Å)", "energy_meV_per_magnetic_atom": -256}, {"order": "spins opposed in all of the Fe–Fe pairs at 3.25 Å, half at 3.30 Å, none at 5.75 Å and half at 7.76 Å", "energy_meV_per_magnetic_atom": -153}, {"order": "parallel spins", "energy_meV_per_magnetic_atom": 0}]}, "ground_state": {"method": "r²SCAN+rVV10", "program": "dft", "energy_above_hull_meV_per_atom": 87}, "notes_on_the_results": {"notes": ["By their coarse meshes of k-points, the list's energies can be several meV off.", "Spins are opposed in all of the Fe–Fe pairs at 3.25 Å and in half at 3.30 Å. The spins form alternating (1 1 −1) layers, 2.8 Å apart.", "This is the lowest state found from 19 collinear starts. The list's distances and energies, per Fe, are from rougher runs with fewer k-points, on one structure close to the final one. With the two compared states relaxed and with the full k-points, this state lies 5.9 meV per Fe below parallel spins. The order that is lowest in the list has no final run to set against this one, so the pattern of the opposed spins is in doubt. The list leaves out further states, from 0.0 up. In the list, the state at 0 is a metal.", "In its magnetic order, a distortion strains the crystal by up to 2.6% and shifts atoms by up to 0.07 Å, which is averaged out in the structure that is given. Before that averaging, Fe has 6 F (2 at 2.02 and 4 at 2.12 Å)."]}}